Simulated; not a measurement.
{"formula": "Ba6As3O", "space_group": "Cmc2_1", "property": "magnetic moments under pressure", "method": {"name": "r²SCAN+rVV10, from cells of slightly less and more volume with the shape and atoms relaxed, at 0 K", "program": "dft", "known_error": "In our tests of r²SCAN on three strongly magnetic metals, the net moment's fall with pressure was within 12% of the measured one in two of them, but three times too small in YFe₂, and in 29 crystals whose d ln m/d ln V was 1 or more, another meta-GGA found no magnetic order in half, and typically differed by a factor of two in the rest."}, "notes": ["The remaining notes are on the crystal's structure and ground state.", "r²SCAN+rVV10 can give a metal moments that are too large, or that the real one lacks, and can choose the wrong order."], "caution": "The crystal's structure or ground state is in some doubt; see the notes after the results.", "values": {"log_moment_slope_with_log_volume": -0.53, "hydrostatic_bulk_modulus_GPa": 28.3}, "structure": {"cell": {"a": 12.676, "b": 15.778, "c": 7.624}, "sites": [["Ba", "4a", 0, 0.0394, 0], ["Ba", "4a", 0, 0.2118, 0.4726], ["Ba", "8b", 0.1502, 0.2598, 0.9932], ["Ba", "8b", 0.1534, 0.4836, 0.4587], ["As", "4a", 0, 0.3788, 0.7374], ["As", "8b", 0.1811, 0.1049, 0.69], ["O", "4a", 0, 0.1807, 0.1399]], "relaxed_in": "r²SCAN+rVV10", "starting_structure": "a calculated one from the Alexandria database"}, "ground_state": {"method": "r²SCAN+rVV10", "program": "dft", "energy_above_hull_meV_per_atom": 73, "magnetic_order": "ferromagnetic", "kind_of_order_is_decided_in_this_method": false}, "notes_on_the_results": {"notes": ["With 2% less and more volume (steps of 0.02 in ln V), and the shape and atoms relaxed, in the same magnetic order, the pressure changes by +0.59 and −0.54 GPa, which is a bulk modulus of 28.3 GPa. Each 1% of volume changes a by 0.38%, b by 0.37% and c by 0.25%.", "The integral of the spin density's size, which is 0.09 μB per atom, changes by +0.98% when squeezed and by −1.13% when stretched, so d ln m/d ln V is −0.53. The net moment changes by +0.010 and −0.011 μB per formula unit.", "The remaining notes are on the crystal's structure and ground state.", "The magnetic order is undecided, since a rougher run with opposed spins, which are slight within the atomic spheres, ended near or below parallel spins and wasn't followed up."]}, "run_times": {"this_property": ["r²SCAN+rVV10 relaxation in a fixed cell, 6 runs (20 atoms, 120 k-points, spin-polarised): from 1.9 min (1 step) to 5.7 min (5 steps) on 16 vCPUs (Intel Xeon), summing to 21 min."]}}